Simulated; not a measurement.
{"molecule": "TiF4(py)", "what": "The cross section and rate for the ionisation of tetrafluoro(pyridine)titanium by electrons, with its polarisability, in the gas", "formula": "C5H5F4NTi", "ligands": {"py": "pyridine"}, "about": "Each species is calculated as one molecule in vacuum, in its lowest form found. Molecules are chosen to fill series, and some have never been made.", "series": ["The ions of MF4(py), in the gas", "The ions of TiF4L (L neutral), in the gas"], "method": {"structure": "The lowest form found of the neutral, a singlet, from starts that the learned potential OrbMol-v2 proposed. It was relaxed in ωB97X-D3(BJ), in PySCF.", "cross_section": "The binary-encounter-Bethe (BEB) model of Kim and Rudd (Phys. Rev. A 50, 3954), a formula with no fitted constant, on the binding and kinetic energies of Hartree–Fock orbitals from PySCF 2.15.1. Those are in def2-TZVP. The level with the largest share (100%) of the orbital that ωB97X-D3(BJ)'s ion lacks is moved to ωB97M-V's vertical ionisation energy, as is any that lies above that, and the others keep Hartree–Fock's energies, which are often too deep. The rates depend strongly on those levels, so they're rougher than the peak. It's the total over all the ions that a collision gives, but leaves out excitation followed by autoionisation. Orbitals of like energies are listed together. Atoms beyond Ne have that basis uncontracted, and SBKJC core potentials, after Huo and Kim (Chem. Phys. Lett. 319, 576). Ionisation from those cores is left out.", "on_G₀W₀'s_levels": "The same sum, on ωB97X-D3(BJ)'s orbitals in that basis, with their binding energies from PySCF's G₀W₀ (density-fitted, by analytic continuation), and with no level moved. Each estimates a band of the photoelectron spectrum, without spin–orbit coupling, though beyond about 20 eV a real band often breaks up into satellites. Levels that DFT puts deeper than 40 eV only keep DFT's energies, and are marked so. A level's make-up is Löwdin's, in the free atoms' orbitals.", "dipole_and_polarisability": "ωB97M-V without its VV10 term, in PySCF, with all electrons in x2c-TZVPPall and diffuse functions. The polarisability is the electronic part alone, from the dipole in small static fields."}, "checks_against_measurements": ["On 1 measured peak cross section of a transition metal's compound, BEB on Hartree–Fock's levels is off by 0.30 Å² (2.0%), but that is too few to judge. BEB on G₀W₀'s levels is off by 9.7%.", "The rates, and the cross sections away from the peak, aren't checked.", "On 23 measured first photoelectron bands of transition metals' compounds (mostly closed shells), G₀W₀ is off by a mean of 0.25 eV (2.6%) and at most 0.7 eV, which passes the limit of 5% that was set beforehand. Their deeper levels aren't checked.", "On 16 measured polarisabilities (of hydrides, halides, three metallocenes and OsO4), ωB97M-V is off by a mean of 0.31 Å³ (3.6%), which passes the limit of 6% that was set beforehand, as do its trends. It had no case like this one, so this counts as unchecked."], "vertical_ionisation_energy_eV": {"ωB97M-V": 10.49, "PBE0-D3(BJ)": 10.47, "r²SCAN-D4": 10.4, "B2GP-PLYP-D3(BJ)": 10.58}, "Hartree–Fock_orbitals_[binding_eV,kinetic_eV,electrons]": [[10.5, 28.8, 2, "moved to the ionisation energy"], [11.7, 32.8, 2], [13.5, 50.9, 2], [15.2, 39.5, 2], [15.9, 41.6, 2], [16.4, 73.3, 6], [16.9, 82.0, 2], [17.2, 56.5, 2], [17.3, 69.3, 2], [17.4, 79.9, 4], [18.0, 63.7, 2], [18.1, 73.2, 4], [18.4, 82.1, 6], [18.7, 38.3, 2], [19.2, 43.1, 2], [20.9, 29.2, 2], [24.5, 42.4, 4], [29.3, 44.0, 2], [30.7, 44.4, 2], [35.7, 49.6, 2], [41.5, 108.2, 6], [42.2, 105.5, 2], [55.0, 66.5, 6], [85.2, 37.8, 2], [307.5, 435.9, 10], [425.2, 601.9, 2], [714.8, 1013.4, 8]], "BEB_cross_section_Å²": {"12 eV": 0.217, "15 eV": 0.931, "20 eV": 3.18, "30 eV": 8.49, "50 eV": 14.0, "70 eV": 16.1, "100 eV": 16.7, "200 eV": 14.6, "500 eV": 9.31, "1000 eV": 5.84}, "its_peak": {"eV": 99, "Å²": 16.7}, "BEB_rate_coefficient_for_Maxwellian_electrons_m³_per_s": {"kT = 2 eV": {"value": 1.5e-16, "with_the_methods'_highest_and_lowest_ionisation_energies": [1.5e-16, 1.6e-16]}, "kT = 3 eV": {"value": 1.5e-15, "with_the_methods'_highest_and_lowest_ionisation_energies": [1.5e-15, 1.5e-15]}, "kT = 5 eV": {"value": 1.2e-14, "with_the_methods'_highest_and_lowest_ionisation_energies": [1.2e-14, 1.3e-14]}, "kT = 10 eV": {"value": 8.2e-14, "with_the_methods'_highest_and_lowest_ionisation_energies": [8.2e-14, 8.3e-14]}}, "on_G₀W₀'s_levels": {"G₀W₀_levels_[binding_eV,kinetic_eV,electrons,make-up]": [[10.6, 31.1, 2, "97% C 2p"], [11.4, 36.4, 2, "67% C 2p, 28% N 2p"], [11.8, 56.6, 2, "45% N 2p, 23% C 2p"], [13.8, 83.4, 4, "88% F 2p"], [14.0, 52.0, 2, "45% C 2p, 26% F 2p"], [14.3, 77.8, 4, "82% F 2p"], [14.7, 83.7, 4, "96% F 2p"], [14.8, 60.5, 2, "52% F 2p, 28% C 2p"], [15.1, 81.3, 2, "84% F 2p"], [15.3, 70.5, 2, "67% F 2p"], [15.7, 61.3, 4, "44% F 2p, 22% C 2p"], [15.7, 74.7, 6, "67% F 2p"], [16.0, 49.7, 2, "45% C 2p, 28% F 2p"], [17.1, 36.0, 2, "41% C 2p, 37% H 1s"], [17.2, 42.8, 2, "74% C 2p"], [18.8, 28.5, 2, "52% C 2p, 24% H 1s"], [21.5, 43.1, 4, "42% C 2p, 29% C 2s"], [25.2, 45.0, 2, "59% C 2s"], [26.2, 45.6, 2, "55% C 2s, 26% C 2p"], [30.2, 50.2, 2, "37% N 2s, 34% C 2s"], [35.4, 109.2, 8, "90% F 2s"], [46.9, 65.2, 6, "95% Ti 3p", "DFT's"], [72.0, 37.1, 2, "98% Ti 3s", "DFT's"], [281.3, 435.4, 10, "99% C 1s", "DFT's"], [393.8, 601.3, 2, "100% N 1s", "DFT's"], [673.2, 1012.9, 8, "100% F 1s", "DFT's"]], "BEB_cross_section_Å²": {"12 eV": 0.228, "15 eV": 1.22, "20 eV": 4.92, "30 eV": 11.2, "50 eV": 17.4, "70 eV": 19.6, "100 eV": 20.1, "200 eV": 17.3, "500 eV": 10.9, "1000 eV": 6.79}, "its_peak": {"eV": 94, "Å²": 20.1}, "BEB_rate_coefficient_for_Maxwellian_electrons_m³_per_s": {"kT = 2 eV": 2e-16, "kT = 3 eV": 2.1e-15, "kT = 5 eV": 1.7e-14, "kT = 10 eV": 1.1e-13}, "agreement": "Its first level, at 10.58 eV, is 1% above ωB97M-V's vertical ionisation energy. Its peak is 20% above that on Hartree–Fock's levels, and its rate at kT = 3 eV is 41% above theirs."}, "in_ωB97M-V": {"dipole_moment_D": 7.12, "mean_polarisability_Å³": 14.5}, "atoms_in_ωB97X-D3(BJ)_Å": "Ti 0.000 0.000 0.000; F -0.836 -1.228 0.951; F -1.011 1.320 -0.609; F 0.163 -0.897 -1.512; F 1.731 0.247 0.301; C -1.353 1.756 2.264; C -1.571 2.421 3.465; C -0.518 2.518 4.376; C 0.710 1.946 4.047; C 0.839 1.299 2.822; N -0.173 1.206 1.952; H -2.142 1.660 1.514; H -2.550 2.856 3.677; H -0.654 3.035 5.330; H 1.563 1.999 4.726; H 1.780 0.839 2.512", "run_times": ["ωB97X-D3(BJ) relaxations of a neutral species, with its vibrations, and its single points in four functionals and with spin–orbit coupling, and its ions at that structure, its Hartree–Fock orbitals and its dipole in small fields, in PySCF (16 atoms): 1,971 s on 8 vCPUs (AMD EPYC).", "ωB97X-D3(BJ) single points of a neutral and its cation, with the neutral's Hartree–Fock orbitals and G0W0 levels, in PySCF (16 atoms): 346 s on 8 vCPUs (Intel Xeon)."]}